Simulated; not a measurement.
{"formula": "Cs3CuCd2F9", "space_group": "C2/m", "property": "magnetic ground state among collinear orders", "method": {"name": "r²SCAN", "program": "dft", "known_error": "On insulators without a U in our tests, it told rightly whether a magnet has a net moment or is an antiferromagnet in 124 of 135, missed measured ordered moments by 0.4 μB on average, and gave an order to 9 of 22 that really have none. Its competing phases and elements may have used any of our builds. Put on one zero, their energies agreed within 0.13 meV per atom in nine of ten, but about one magnetic run in fifty ended in another state."}, "notes": ["The moments are spins alone, and a site's is that within a sphere whose radius is about 0.4 of its atom's shortest bond.", "A label such as F3 counts that element's sites, in the structure's order."], "caution": "Some of these results are doubtful; see the notes after them.", "values": {"magnetic_order": "antiferromagnetic", "kind_of_order_is_decided_in_this_method": true, "net_moment_μB_per_formula_unit": 0.0, "site_moments_μB": {"Cu": [0.78, -0.78], "F3": [0.05, -0.05]}, "list_of_orders_from_another_structure_or_filling": [{"order": "spins opposed in 2/3 of the Cu–Cu pairs at 6.18 Å and none at 7.58 Å", "energy_meV_per_magnetic_atom": -60}, {"order": "the ground state's order (spins opposed in 2/3 of the Cu–Cu pairs at 6.18 Å and all at 7.58 Å)", "energy_meV_per_magnetic_atom": -60}, {"order": "parallel spins", "energy_meV_per_magnetic_atom": 0}, {"order": "spins opposed in none of the Cu–Cu pairs at 6.18 Å and all at 7.58 Å", "energy_meV_per_magnetic_atom": 1.4}]}, "structure": {"cell": {"a": 10.644, "b": 6.24, "c": 7.599, "beta": 91.22}, "sites": [["Cs", "2a", 0, 0, 0], ["Cs", "4i", 0.3357, 0, 0.3336], ["Cu", "2c", 0, 0, 0.5], ["Cd", "4i", 0.3308, 0, 0.8228], ["F", "2b", 0, 0.5, 0], ["F", "4e", 0.25, 0.25, 0], ["F", "4i", 0.1465, 0, 0.6499], ["F", "8j", 0.0847, 0.2432, 0.3409]], "relaxed_in": "r²SCAN", "starting_structure": "a calculated one from the Alexandria database"}, "ground_state": {"method": "r²SCAN", "program": "dft", "energy_above_hull_meV_per_atom": 20}, "notes_on_the_results": {"notes": ["By their coarse meshes of k-points, the list's energies can be several meV off.", "The crystal's relaxation began in space group P-3m1 with 15 atoms in the primitive cell, and didn't keep that symmetry.", "Spins are opposed in all of the Cu–Cu pairs at 6.17 Å and in none at 6.24 Å. With its spins parallel, the net moment is 1.00 μB per formula unit, which counts the spin outside the spheres too.", "This is the lowest state found from seven collinear starts. The list's distances and energies, per Cu, are from rougher runs with fewer k-points, on the structure to which parallel spins first relaxed. With the two compared states relaxed and with the full k-points, this state lies 1.4 meV per Cu below parallel spins. The order that is lowest in the list has no final run to set against this one, so the pattern of the opposed spins is in doubt. The list leaves out the state without moments, which lies at +385. In the list, the states at 0 and +1.4 are metals.", "The starting structure's symmetry leaves electrons in a partly filled degenerate level, which this order's lower symmetry splits. Parallel spins weren't found with the same distortion, so the small difference between the two may hold more than a coupling of the spins.", "The list is from before parallel spins gained 225 meV per Cu, so its differences hold much of that gain, and aren't couplings of the spins.", "Without a U, the gap in r²SCAN of a compound with moments on an open d shell can be several times too narrow."]}}